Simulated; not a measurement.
{"formula": "Mo5NiIr4", "space_group": "P4/mmm", "property": "relaxed structure and formation energy", "method": {"name": "r²SCAN", "program": "dft", "known_error": "On magnetic metals in our tests, it missed measured formation enthalpies by 0.08 eV per atom and volumes by 2% on average. Its competing phases and elements may have used any of our builds. Put on one zero, their energies agreed within 0.13 meV per atom in nine of ten, but about one magnetic run in fifty ended in another state."}, "notes": ["A learned potential took the relaxation's first steps, and DFT finished it. No distortion of lower symmetry was looked for, except any that an order of spins or orbitals brings, so the crystal may be unstable against one.", "The values with spin–orbit coupling rest on a further run, with no atom moved and the spins started along c. All the others leave it out.", "The hull is built from a list of measured and predicted phases of these elements, in the same method. Most of those were relaxed by a learned potential and then loosely by DFT, which in a few left the potential's cell as it was.", "In our tests the cohesive energies of 22 transition metals missed by 0.4 eV per atom on average, and a compound carries its elements' errors in proportion.", "The states at the Fermi level are averaged over about 0.1 eV.", "A label such as Mo1 counts that element's sites, in the structure's order.", "The formation energy is relative to bcc Mo, ferromagnetic fcc Ni and fcc Ir.", "Our list of phases has no other structure of this formula, so none was compared."], "caution": "Some of these results are doubtful; see the notes after them.", "structure": {"cell": {"a": 2.735, "c": 19.29}, "sites": [["Mo", "1a", 0, 0, 0], ["Mo", "2g", 0, 0, 0.203], ["Mo", "2g", 0, 0, 0.4059], ["Ni", "1d", 0.5, 0.5, 0.5], ["Ir", "2h", 0.5, 0.5, 0.1016], ["Ir", "2h", 0.5, 0.5, 0.3047]], "relaxed_in": "r²SCAN", "before_relaxation": {"source": "a calculated one from the Alexandria database", "space_group": "P4/mmm", "cell": {"a": 2.755, "c": 19.448}, "sites": [["Mo", "1a", 0, 0, 0], ["Mo", "2g", 0, 0, 0.2031], ["Mo", "2g", 0, 0, 0.4061], ["Ni", "1d", 0.5, 0.5, 0.5], ["Ir", "2h", 0.5, 0.5, 0.1018], ["Ir", "2h", 0.5, 0.5, 0.3051]]}}, "values": {"formation_energy_eV_per_atom": -0.224, "energy_above_hull_meV_per_atom": 55, "cohesive_energy_eV_per_atom": 6.35, "band_gap_eV": 0.0, "states_at_fermi_level_per_eV_per_atom": 0.62, "unenhanced_sommerfeld_coefficient_mJ_per_K2_per_mol_of_atoms": 1.46, "density_g_per_cm3": 15.05, "volume_Å3_per_atom": 14.43, "magnetic_order": "ferromagnetic", "kind_of_order_is_decided_in_this_method": false, "net_moment_μB_per_formula_unit": 0.59, "formation_energy_with_spin_orbit_eV_per_atom": -0.224, "band_gap_with_spin_orbit_eV": 0.0, "states_at_fermi_level_with_spin_orbit_per_eV_per_atom": 0.63, "dimensions_of_bonding": 3, "is_polar": false, "nearest_neighbours_Å": {"Mo–Ni": 2.65, "Ir–Ir": 2.73, "Mo–Mo": 2.73}, "neighbours": {"Mo1": "4 Mo at 2.73 Å and 8 Ir at 2.75 Å [cuboctahedron]", "Mo2": "4 Mo at 2.73 Å and 8 Ir at 2.75 Å [cuboctahedron]", "Mo3": "4 Ni at 2.65 Å, 4 Mo at 2.73 Å and 4 Ir at 2.75 Å [cuboctahedron]", "Ni": "8 Mo at 2.65 Å and 4 Ni at 2.73 Å [cuboctahedron]", "Ir1": "4 Ir at 2.73 Å and 8 Mo at 2.75 Å [cuboctahedron]", "Ir2": "4 Ir at 2.73 Å and 8 Mo at 2.75 Å [cuboctahedron]"}, "shortest_distances_of_other_pairs_Å": {"Ni–Ir": 3.77}, "lowest_mixture_of_other_formulas": [{"formula": "MoIr", "space_group": "Pmma", "share_of_atoms": 0.8, "formation_energy_eV_per_atom": -0.34, "structure_is_from": "the Materials Project"}, {"formula": "MoNi3", "space_group": "Pmmn", "share_of_atoms": 0.133, "formation_energy_eV_per_atom": -0.054, "structure_is_from": "the Materials Project"}, {"formula": "Mo", "share_of_atoms": 0.067}], "energy_above_that_mixture_meV_per_atom": 55}, "notes_on_the_results": {"notes": ["The magnetic order is undecided, since the lowest states are too close to rank with confidence. DFT often gives a metal weak moments that the real one lacks, so this one's may not be real."]}, "run_times": {"relaxation_and_ground_state": ["The learned potential PET-OMat, first guess at the structure, which DFT may not use (10 atoms): 11 s on 4 vCPUs (Intel Xeon).", "r²SCAN single point, 7 runs (10 atoms): from 8 s (242 k-points, light settings) to 23 s (324 k-points, spin-polarised, light settings) on 4 vCPUs, summing to 1.9 min.", "r²SCAN single point, 4 runs (spin-polarised): from 9 s (10 atoms, 676 k-points) to 66 s (40 atoms, 64 k-points, light settings) on 16 vCPUs (AMD EPYC), summing to 2.2 min.", "r²SCAN relaxation, 3 runs (spin-polarised): from 13 s (10 atoms, 256 k-points, 4 steps) to 50 s (20 atoms, 338 k-points, 3 steps) on 16 vCPUs (AMD EPYC), summing to 77 s.", "r²SCAN single point, 4 runs (spin-polarised, light settings): from 30 s (20 atoms, 128 k-points) to 13 min (40 atoms, 100 k-points) on 16 vCPUs, summing to 15 min.", "r²SCAN single point (20 atoms, 121 k-points, spin-polarised, light settings): 2.8 min on 4 vCPUs (AMD EPYC).", "r²SCAN single point with band energies (10 atoms, 676 k-points, bands at 177 k-points, spin-polarised): 21 s on 16 vCPUs (AMD EPYC).", "r²SCAN single point with density of states (10 atoms, 162 k-points, 1,296-point k-mesh for the density of states, spin-polarised): 9 s on 16 vCPUs (AMD EPYC).", "r²SCAN+SOC single point with density of states (10 atoms, 162 k-points, 1,296-point k-mesh for the density of states): 36 s on 16 vCPUs (AMD EPYC).", "Together these used 5.6 vCPU-hours."]}}